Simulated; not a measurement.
{"formula": "CsIn2Bi2", "space_group": "I4/mmm", "property": "optical response and colour of a metal", "method": {"name": "r²SCAN+rVV10", "program": "dft", "known_error": "In our tests on 21 metals, its reflectance near 633 nm missed the measured one by 4 percentage points in the median, but by 19 to 28 in copper, TiN and AuAl₂, and in an earlier test by 38 in VN."}, "notes": ["The spectrum is that of independent particles, without local fields or spin–orbit coupling. The free electrons' damping isn't calculated, but taken as 0.1 eV. The transitions between bands are smeared by 0.1 eV, and their lifetimes, which would smooth peaks and dips, are left out.", "A reflectance is a flat surface's at normal incidence, and the colour is that of its mirror reflection in daylight. They and ε are means over polarisations. The film is free-standing and has that mean ε, and the sunlight is AM1.5G. The sphere is far smaller than the wavelength, and a value for a range is a mean over photon energy.", "The lowest plasmon is taken as the first energy at which ε₁ rises through zero with an ε₂ under 2, or under 5 if that zero is sharp. The strongest peak of energy loss can lie far higher."], "values": {"unscreened_plasma_energy_of_free_electrons_eV": 3.46, "least_unscreened_plasma_energy_over_polarisations_eV": 1.02, "polarisation_of_plasmon_and_onset": "across c", "lowest_plasmon_eV": 1.02, "interband_onset_eV": null, "width_of_clear_window_above_plasmon_eV": 0.0, "reflectance_percent": {"450 nm": 45, "550 nm": 45, "633 nm": 45, "650 nm": 45}, "permittivity_at_633_nm": {"ε1": 7.5, "ε2": 17}, "interband_ε2": {"0.5 eV": 3.5, "0.75 eV": 3.1, "1 eV": 3.9, "1.25 eV": 4.2, "1.5 eV": 5.6, "2 eV": 16, "3 eV": 11, "5 eV": 5.5}, "colour_CIELAB": {"L*": 73, "a*": 0, "b*": 1, "C*": 1}, "sunlight_absorbed_by_an_opaque_piece_percent": 57, "daylight_through_a_10_nm_film_percent": 30, "width_of_hyperbolic_range_eV": 0.53, "absorption_of_a_small_sphere_in_water_um2_per_um3": {"400 to 700 nm": 14, "700 to 1350 nm": 5.9}, "mean_interband_ε2_from_800_to_2500_nm": 4.0}, "structure": {"cell": {"a": 5.036, "c": 14.981}, "sites": [["Cs", "2a", 0, 0, 0], ["In", "4d", 0, 0.5, 0.25], ["Bi", "4e", 0, 0, 0.3657]], "relaxed_in": "r²SCAN+rVV10", "starting_structure": "a calculated one from the Alexandria database"}, "ground_state": {"method": "r²SCAN+rVV10", "program": "dft", "energy_above_hull_meV_per_atom": 0, "magnetic_order": "none"}, "notes_on_the_results": {"notes": ["The free electrons' plasma energy is 3.46 eV (4.2 across c and 1.0 along c). The plasmon is given for light polarised across c, where the crystal conducts best. With the transitions between bands, the lowest plasmon lies at 1.02 eV, where that polarisation's ε₁ rises through zero and ε₂, with the free electrons' part, is 2.8. With such a loss a zero counts only if its width is under a fifth of its energy, and this one's width is 0.14 eV, which depends on the assumed damping. By axis, the lowest plasmons are: 1.02 eV across c and none under 8 eV (a zero at 0.20 eV is too damped) along c.", "Up to 8 eV, the mean ε₂ of the transitions between bands has local peaks of 18 at 1.9 eV and 17 at 3.6 eV. For light polarised across c, the ε₂ of the transitions between bands is already over 1 at 0.3 eV, the lowest energy that is looked at, so no onset is given. But it falls under 1 higher up. Counting only energies below 5 eV, it stays there longest from 0.46 eV, and that stretch ends at 0.97 eV. It is over 1 at the plasmon, so no clear window, in which it would stay under 1, opens there.", "At 633 nm, by axis, ε is 6.8 + 22i across c and 8.8 + 7.0i along c. Depending on the polarisation, it reflects 51% across c and 32% along c, a contrast of 19 points.", "Between 0.5 and 5 eV, a small sphere of it in water absorbs with its most prominent peak at 0.95 eV, where its cross-section for each volume is 23 μm² per μm³ and ε is −3.1 + 3.0i for the polarisation that absorbs most. By 5 eV that cross-section has risen further, to 72. The sphere's plasmon needs ε₁ near −3.5 and a small ε₂.", "From 0.42 eV to 0.95 eV the crystal is hyperbolic: ε₁ is negative for one polarisation and positive for another, and in both larger in size than ε₂. The loss matters least at 0.84 eV, where ε is −9.2 + 3.7i across c and 13 + 8.1i along c. Its lower end is set by the positive ε₁, and just beyond it ε is 11 + 11i along c. Its upper end is set by the negative ε₁, and just beyond it ε is −2.6 + 2.9i across c."]}, "run_times": {"this_property": ["r²SCAN+rVV10 single point with independent-particle optics (5 atoms, 288 k-points, 144-point k-mesh for the optics, 85 bands, k·p interpolation between the k-points): 50 s on 4 vCPUs (Intel Xeon)."]}}